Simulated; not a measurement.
{"formula": "FeCu4Zn5", "space_group": "P4/mmm", "property": "magnetic ground state among collinear orders", "method": {"name": "r²SCAN", "program": "dft", "known_error": "On metals of V to Ni other than oxides and halides in our tests, it told rightly whether a magnet has a net moment or is an antiferromagnet in 82 of 96, made strong magnets' net moments 14% too large on average, and gave moments to 13 of 22 that have no magnetic order. Its competing phases and elements may have used any of our builds. Put on one zero, their energies agreed within 0.13 meV per atom in nine of ten, but about one magnetic run in fifty ended in another state."}, "notes": ["The moments are spins alone, and a site's is that within a sphere whose radius is about 0.4 of its atom's shortest bond.", "A label such as Zn2 counts that element's sites, in the structure's order.", "Moments that are too large can reverse the polarisation's sign, as they do in iron.", "r²SCAN puts the magnetic metals Cr, Fe and Co too low in energy beside many of their compounds, so one that has been made can seem unstable, most of all where that element is among its competing phases.", "In our tests r²SCAN made most magnetic metals' net moments too large, a few by over half. A weak moment can be several times too large, and even a large one may not be real."], "caution": "Some of these results are doubtful; see the notes after them.", "structure": {"cell": {"a": 2.676, "c": 17.426}, "sites": [["Fe", "1a", 0, 0, 0], ["Cu", "2g", 0, 0, 0.2029], ["Cu", "2g", 0, 0, 0.4008], ["Zn", "1d", 0.5, 0.5, 0.5], ["Zn", "2h", 0.5, 0.5, 0.1036], ["Zn", "2h", 0.5, 0.5, 0.3017]], "relaxed_in": "r²SCAN", "starting_structure": "a calculated one from the Alexandria database"}, "values": {"magnetic_order": "ferromagnetic", "kind_of_order_is_decided_in_this_method": false, "net_moment_μB_per_formula_unit": 2.5, "magnetisation_T": 0.23, "site_moments_μB": {"Fe": 2.82, "Zn2": -0.05}, "spin_polarisation_at_fermi_level_percent": -14, "list_of_orders": [{"order": "parallel spins", "energy_meV_per_magnetic_atom": 0}, {"order": "spins opposed in none of the Fe–Fe pairs at 2.66 Å and all at 17.60 Å", "energy_meV_per_magnetic_atom": 4.3}, {"order": "spins opposed in 1/4 of the Fe–Fe pairs at 2.66 Å and none at 17.60 Å", "energy_meV_per_magnetic_atom": 96}, {"order": "spins opposed in 1/4 of the Fe–Fe pairs at 2.66 Å and all at 17.60 Å", "energy_meV_per_magnetic_atom": 101}, {"order": "spins opposed in all of the Fe–Fe pairs at 2.66 Å and none at 17.60 Å", "energy_meV_per_magnetic_atom": 377}]}, "ground_state": {"method": "r²SCAN", "program": "dft", "energy_above_hull_meV_per_atom": 27}, "notes_on_the_results": {"notes": ["By their coarse meshes of k-points, the list's energies can be several meV off.", "The polarisation is averaged over about 0.1 eV, and is negative since it favours the minority spin.", "The magnetic order is undecided, since the lowest states are too close to rank with confidence. One of them has opposed spins and no net moment, and the values are for another.", "This is the lowest state found from ten collinear starts. The list's distances and energies, per Fe, are from rougher runs with fewer k-points, on the structure relaxed from parallel spins. With the full k-points, and relaxed only where that promised a gain, the best other state lies 1.9 meV per Fe higher. The list leaves out further states, from +166 up."]}}